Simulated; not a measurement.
{"formula": "La3AcCu2O8", "space_group": "P4mm", "property": "electric field gradients and quadrupole couplings", "method": {"name": "r²SCAN+U (U = 3 eV on Cu)", "program": "dft", "known_error": "In our tests on 74 crystals, none a known magnet or with a U, 83 quadrupole couplings lay typically 10% from the measured ones, but small ones can be far off, and in four salts with nearly degenerate d orbitals Fe's Mössbauer splittings were mostly 1.6 to 3 times too large."}, "notes": ["The gradients are for atoms at rest. Vzz is the tensor's principal value of largest size. A coupling is the size of eQVzz/h, for the isotope's tabulated quadrupole moment Q (Stone, IAEA, INDC(NDS)-0833, 2021). A site's number counts its element's sites in the structure's order.", "We haven't compared a gradient at Ac with measurement, so the known error doesn't cover it.", "The gradients are those of the magnetic state, whose order, uneven filling of the orbitals or slight distortion can give a site a gradient or an asymmetry that the structure's symmetry forbids. Where it makes a site's atoms differ, the largest is given. An NQR line leaves out the hyperfine field of that order, which would split it.", "The values leave out spin–orbit coupling.", "The remaining notes are on the crystal's structure and ground state.", "In our tests on ten oxides and oxychlorides of divalent Cu, the gap in r²SCAN with a U missed measured ones by 0.4 eV on average, and was from 1.0 too narrow to 0.4 too wide.", "r²SCAN+U can choose the wrong magnetic order, or give one to a crystal that really has none."], "caution": "Some of these results are doubtful; see the notes after them.", "structure": {"cell": {"a": 4.023, "c": 12.743}, "sites": [["La", "1a", 0, 0, 0], ["La", "1a", 0, 0, 0.2921], ["La", "1b", 0.5, 0.5, 0.492], ["Cu", "1a", 0, 0, 0.6362], ["Cu", "1b", 0.5, 0.5, 0.1464], ["Ac", "1b", 0.5, 0.5, 0.7918], ["O", "2c", 0.5, 0, 0.1468], ["O", "2c", 0.5, 0, 0.3925], ["O", "2c", 0.5, 0, 0.6383], ["O", "2c", 0.5, 0, 0.9002]], "relaxed_in": "r²SCAN+U (U = 3 eV on Cu)", "starting_structure": "a guess, made by putting other elements into another crystal's structure, and relaxing or resizing it with learned potentials"}, "values": {"sites": {"La1": {"Vzz_1e21_V_per_m2": -0.65, "asymmetry": 0.0, "isotope": "139La", "quadrupole_coupling_size_MHz": 3.26, "highest_NQR_line_MHz": 0.698}, "La2": {"Vzz_1e21_V_per_m2": -1.13, "asymmetry": 0.0, "isotope": "139La", "quadrupole_coupling_size_MHz": 5.64, "highest_NQR_line_MHz": 1.21}, "La3": {"Vzz_1e21_V_per_m2": -0.94, "asymmetry": 0.0, "isotope": "139La", "quadrupole_coupling_size_MHz": 4.67, "highest_NQR_line_MHz": 1.0}, "Cu1": {"Vzz_1e21_V_per_m2": -5.97, "asymmetry": 0.0, "Vzz_axis": "along c", "isotope": "63Cu", "quadrupole_coupling_size_MHz": 31.8, "highest_NQR_line_MHz": 15.9}, "Cu2": {"Vzz_1e21_V_per_m2": -6.63, "asymmetry": 0.0, "Vzz_axis": "along c", "isotope": "63Cu", "quadrupole_coupling_size_MHz": 35.2, "highest_NQR_line_MHz": 17.6}, "Ac": {"Vzz_1e21_V_per_m2": -18.4, "asymmetry": 0.0}, "O1": {"Vzz_1e21_V_per_m2": 12.4, "asymmetry": 0.25, "isotope": "17O", "quadrupole_coupling_size_MHz": 7.7, "highest_NQR_line_MHz": 2.28}, "O2": {"Vzz_1e21_V_per_m2": 0.79, "asymmetry": 0.09, "isotope": "17O", "quadrupole_coupling_size_MHz": 0.491, "highest_NQR_line_MHz": 0.147}, "O3": {"Vzz_1e21_V_per_m2": 12.8, "asymmetry": 0.31, "isotope": "17O", "quadrupole_coupling_size_MHz": 7.93, "highest_NQR_line_MHz": 2.33}, "O4": {"Vzz_1e21_V_per_m2": 1.16, "asymmetry": 0.97, "isotope": "17O", "quadrupole_coupling_size_MHz": 0.718, "highest_NQR_line_MHz": 0.191}}}, "ground_state": {"method": "r²SCAN+U", "program": "dft", "energy_above_hull_meV_per_atom": 12, "magnetic_order": "antiferromagnetic"}, "notes_on_the_results": {"notes": ["By Löwdin's projections, Cu1's d orbitals hold 9.36 electrons, and dxy + dx²−y² − (dxz + dyz)/2 − dz² is −0.51, with z along the axis of Vzz; Cu2's d orbitals hold 9.36 electrons, and dxy + dx²−y² − (dxz + dyz)/2 − dz² is −0.52, with z along the axis of Vzz. These counts move charge from anions to cations, so they compare only between sites with like neighbours, and to about 0.03 electron. A positive imbalance makes Vzz more positive, but uneven p orbitals, which aren't counted, often outweigh it.", "Where the asymmetry is near 1, Vzz's sign and axis say little.", "The remaining notes are on the crystal's structure and ground state.", "The electrons with a U may settle in several states, and this is the lowest that a search found in this cell."]}, "run_times": {"this_property": ["r²SCAN+U single point with electric field gradients (28 atoms, 100 k-points, spin-polarised): 87 s on 16 vCPUs (Intel Xeon).", "r²SCAN+U single point (28 atoms, 100 k-points, spin-polarised): 78 s on 16 vCPUs (Intel Xeon).", "Together these used 44 vCPU-minutes."]}}